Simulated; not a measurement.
{"formula": "Sc4MgRh2", "space_group": "R-3m", "property": "electric field gradients and quadrupole couplings", "method": {"name": "r²SCAN", "program": "dft", "known_error": "In our tests on 74 crystals, 83 quadrupole couplings of various elements lay typically 10% from the measured ones, and within 25% four times in five, though small ones can be far off."}, "notes": ["The gradients are for atoms at rest. Vzz is the tensor's principal value of largest size. A coupling is the size of eQVzz/h, for the isotope's tabulated quadrupole moment Q (Stone, IAEA, INDC(NDS)-0833, 2021). A site's number counts its element's sites in the structure's order."], "caution": "Some of these results are doubtful; see the notes after them.", "values": {"sites": {"Sc1": {"Vzz_1e21_V_per_m2": -1.71, "asymmetry": 0.0, "Vzz_axis": "along c (towards a neighbouring Rh)", "isotope": "45Sc", "quadrupole_coupling_size_MHz": 9.07, "highest_NQR_line_MHz": 1.94}, "Sc2": {"Vzz_1e21_V_per_m2": 3.81, "asymmetry": 0.0, "Vzz_axis": "along c (towards a neighbouring Rh)", "isotope": "45Sc", "quadrupole_coupling_size_MHz": 20.3, "highest_NQR_line_MHz": 4.34}, "Mg": {"Vzz_1e21_V_per_m2": 0.62, "asymmetry": 0.0, "isotope": "25Mg", "quadrupole_coupling_size_MHz": 2.97, "highest_NQR_line_MHz": 0.89}, "Rh": {"Vzz_1e21_V_per_m2": 17.2, "asymmetry": 0.0}}}, "structure": {"cell": {"a": 4.786, "c": 21.141}, "sites": [["Sc", "6c", 0, 0, 0.1355], ["Sc", "6c", 0, 0, 0.3847], ["Mg", "3a", 0, 0, 0], ["Rh", "6c", 0, 0, 0.2556]], "relaxed_in": "r²SCAN", "starting_structure": "a calculated one from the Alexandria database"}, "ground_state": {"method": "r²SCAN", "program": "dft", "energy_above_hull_meV_per_atom": 75, "magnetic_order": "none"}, "notes_on_the_results": {"notes": ["At Mg and Rh, a coarser mesh of k-points may change the gradient by up to a quarter, or by 0.04 × 10²¹ V/m² where it is small."]}, "run_times": {"this_property": ["r²SCAN single point with electric field gradients (7 atoms, 2,916 k-points): 19 s on 16 vCPUs (AMD EPYC).", "r²SCAN single point with electric field gradients (7 atoms, 1,372 k-points): 25 s on 4 vCPUs (AMD EPYC).", "Together these used 6.7 vCPU-minutes."]}}